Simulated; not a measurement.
{"formula": "Nb2O5", "space_group": "C2/m", "property": "a calculation that gave no result", "of": {"calculation": "a search for hops corrected by DFT", "settings": {"ion": "O", "by": "vacancy", "directions": 3}}, "method": {"name": "a search for hops corrected by DFT, for the crystal as relaxed in r²SCAN", "program": "UPET 0.3.1, and the DFT code"}, "notes": ["The remaining notes are on the crystal's structure and ground state.", "The gap in r²SCAN is typically 20 to 30% too narrow, by our tests."], "structure": {"cell": {"a": 28.752, "b": 3.8, "c": 17.712, "beta": 125.08}, "sites": [["Nb", "4i", 0.0203, 0, 0.3707], ["Nb", "4i", 0.0613, 0, 0.1015], ["Nb", "4i", 0.0751, 0, 0.9024], ["Nb", "4i", 0.1122, 0, 0.6332], ["Nb", "4i", 0.1548, 0, 0.3714], ["Nb", "4i", 0.2079, 0, 0.9021], ["Nb", "4i", 0.2476, 0, 0.6325], ["Nb", "4i", 0.3417, 0, 0.8994], ["O", "4i", 0.015, 0, 0.9403], ["O", "4i", 0.0246, 0, 0.7828], ["O", "4i", 0.0522, 0, 0.6481], ["O", "4i", 0.0652, 0, 0.5004], ["O", "4i", 0.0919, 0, 0.3687], ["O", "4i", 0.102, 0, 0.2238], ["O", "4i", 0.1298, 0, 0.0742], ["O", "4i", 0.1447, 0, 0.9132], ["O", "4i", 0.1689, 0, 0.7802], ["O", "4i", 0.1875, 0, 0.6371], ["O", "4i", 0.2082, 0, 0.5012], ["O", "4i", 0.23, 0, 0.3581], ["O", "4i", 0.2734, 0, 0.0615], ["O", "4i", 0.2855, 0, 0.9148], ["O", "4i", 0.3041, 0, 0.7764], ["O", "4i", 0.3311, 0, 0.6404], ["O", "4i", 0.3764, 0, 0.3557], ["O", "4i", 0.4114, 0, 0.0551], ["O", "4i", 0.4255, 0, 0.9113], ["O", "4i", 0.4808, 0, 0.6472]], "relaxed_in": "r²SCAN", "starting_structure": "a calculated one from the Materials Project"}, "ground_state": {"method": "r²SCAN", "program": "dft", "energy_above_hull_meV_per_atom": 0, "magnetic_order": "none"}, "notes_on_the_results": {"notes": ["No barrier is given for O by vacancies in all three directions, since DFT didn't settle the saddle in 10 steps from the learned potential's structure. The search ran in the learned potential PET-OMat, in a supercell of 112 atoms that repeats every 7.6 Å, with the crystal's lattice held. The vacancy is made by removing O²⁻, against a uniform background charge. As the potential relaxes it in this supercell, without DFT, the vacancy is lowest at O17. It is 0.05 eV higher at O3, 0.08 eV higher at O20, 0.13 eV higher at O4 and 0.55 eV higher at O5. In r²SCAN, O4 is the lowest, and O3 is as low, O17 is 0.35 eV higher, O20 is 0.38 eV higher, O11 is 0.49 eV higher, O10 is 0.67 eV higher, O5 is 0.70 eV higher, O9 is 0.86 eV higher and O8 is 1.48 eV higher. Energies are counted from the vacancy's lowest form, and the potential's values, in the same supercell, are in brackets. Those values and all of the potential's other figures below come from structures that the potential relaxed and DFT didn't. The potential's figures are counted from its own lowest form, which it puts 0.13 eV below the one that is lowest in r²SCAN. The vacancy's hops calculated in r²SCAN are one from O9 to O8, of 2.81 Å in the ac plane, with its saddle at 2.12 eV (1.91); one from O9 to O14, of 2.78 Å in the ac plane, at 2.28 eV (2.03); one from O8 to O14, of 3.14 Å, at 3.03 eV (2.70); one from O11 to O11, of 3.08 Å, at 3.14 eV (2.42). DFT's steps broke off before they had settled the saddle at 2.12 eV, so that energy is only the last step's, and is no result. The potential's own energies, on structures that it relaxed and DFT didn't, give 2.70 eV in this supercell. Taken as they stand, DFT's give a path in all three directions at 3.14 eV. That figure comes from a run that broke down, so it is no result. The path also needs 7 other kinds of hop, with lower saddles, which only the potential calculated. Within one search, any second potential only recalculates the energies, with no atom moved, and its figures aren't given here."]}, "run_times": {"this_calculation": ["The learned potential PET-MAD, relaxations and nudged elastic bands for a vacancy's hops, then single points of the smaller cell in PET-OMat (111 atoms, at least 28 paths, minima and saddles relaxed again with 223 atoms): 2.1 h on 16 vCPUs (AMD EPYC).", "The learned potential PET-OMat, relaxations and nudged elastic bands for a vacancy's hops, then single points of the smaller cell in PET-MAD (111 atoms, at least 32 paths, minima and saddles relaxed again with 223 atoms): 2.1 h on 16 vCPUs (AMD EPYC).", "The learned potential PET-OMat, finite-difference Hessian to precondition DFT's steps, 13 runs (111 atoms): 1.8 to 2.2 min each on 4 vCPUs (AMD EPYC), summing to 27 min.", "r²SCAN single point, 70 runs (111 atoms, 1 k-point, charged cell): 35 to 74 s each on 4 vCPUs (AMD EPYC), summing to 63 min.", "Together these used 73 vCPU-hours."]}}